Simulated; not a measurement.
{"formula": "La2AgInTe5", "space_group": "Cmc2_1", "property": "band gap under pressure", "method": {"name": "r²SCAN+rVV10, from cells of slightly less and more volume with the shape and atoms relaxed, at 0 K", "program": "dft", "known_error": "In our tests of r²SCAN on nine mostly stiff crystals without moments, the gap's dE/d ln V was on average 1.0 eV from the measured one and its dE/dP 7 meV per GPa, though a soft crystal's error per GPa can be many times that."}, "notes": ["The slopes leave out spin–orbit coupling, which can change them.", "The remaining notes are on the crystal's structure and ground state.", "r²SCAN+rVV10 puts Cu's and Ag's filled d levels too high, so such a compound's gap is typically 0.6 to 1.1 eV too narrow, and can close."], "caution": "Some of these results are doubtful; see the notes after them.", "values": {"gap_slope_with_pressure_meV_per_GPa": null, "gap_slope_with_log_volume_eV": null, "least_direct_gap_slope_with_log_volume_eV": null, "hydrostatic_bulk_modulus_GPa": null}, "structure": {"cell": {"a": 4.433, "b": 19.508, "c": 12.926}, "sites": [["Ag", "4a", 0, 0.226, 0], ["La", "4a", 0, 0.1202, 0.279], ["La", "4a", 0, 0.1243, 0.658], ["In", "4a", 0, 0.4103, 0.4492], ["Te", "4a", 0, 0.0353, 0.0525], ["Te", "4a", 0, 0.298, 0.6387], ["Te", "4a", 0, 0.2988, 0.3139], ["Te", "4a", 0, 0.3657, 0.97], ["Te", "4a", 0, 0.49, 0.2591]], "relaxed_in": "r²SCAN+rVV10", "starting_structure": "a calculated one from the Alexandria database"}, "ground_state": {"method": "r²SCAN+rVV10", "program": "dft", "energy_above_hull_meV_per_atom": 49, "band_gap_eV": 0.79, "band_gap_with_spin_orbit_eV": 0.74, "magnetic_order": "none"}, "notes_on_the_results": {"notes": ["Under pressure the structure rearranges, with atoms moving by up to 0.16 Å, so the numbers that follow may be far off, and don't count as results. With 2% less and more volume (steps of 0.02 in ln V), and the shape and atoms relaxed, the pressure changes by +0.83 and −0.64 GPa, which is a bulk modulus of 36.6 GPa. Each 1% of volume changes a by 0.25%, b by 0.32% and c by 0.42%. The r²SCAN+rVV10 gap changes by −78 meV when squeezed and by +109 meV when stretched. Those make no single slope. The squeezed side alone gives a dE/d ln V of 3.92 eV and the stretched side 5.43, and neither counts as a result. The least direct gap changes by −25 meV when squeezed and by +46 meV when stretched. Those make no single slope. The squeezed side alone gives a dE/d ln V of 1.27 eV and the stretched side 2.29, and neither counts as a result.", "Its elastic constants didn't settle whether the structure is mechanically stable, and these results are for it with its symmetry kept."]}, "run_times": {"this_property": ["r²SCAN+rVV10 relaxation in a fixed cell, 8 runs (18 atoms, 80 k-points): from 66 s (4 steps) to 3.5 min (7 steps) on 16 vCPUs (Intel Xeon), summing to 17 min.", "r²SCAN+rVV10 single point with band energies, 3 runs (18 atoms, 80 k-points, bands at 23 k-points): 35 to 45 s each on 16 vCPUs (Intel Xeon), summing to 1.9 min.", "Together these used 5.1 vCPU-hours."]}}